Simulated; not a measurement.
{"formula": "Cu2CdSiSeS3", "space_group": "Cm", "property": "point defect", "of": {"defect": "S vacancy", "site": ["S", "2a", 0.8945, 0, 0.7394]}, "method": {"name": "r²SCAN supercell at one k-point, searched from several starting structures in PBEsol, corrected for its size, and set against HSE06's band edges", "program": "VASP 6.6.1, with our DFT code for the band edges and the permittivity, and pydefect 0.10.1 for the correction", "known_error": "Seven anion vacancies' levels were 0.6 eV from measured ones on average; formation energies were 0.5 eV off for Schottky and Frenkel pairs, nearly all in halides, and a like calculation of neutral oxygen vacancies was 0.8 eV off."}, "notes": ["The remaining notes are on the crystal's structure and ground state.", "r²SCAN puts Cu's and Ag's filled d levels too high, so such a compound's gap is typically 0.6 to 1.1 eV too narrow, and can close."], "structure": {"cell": {"a": 7.823, "b": 7.805, "c": 6.473, "beta": 126.49}, "sites": [["Cu", "4b", 0, 0.2357, 0], ["Cd", "2a", 0.4908, 0, 0.4784], ["Si", "2a", 0.9813, 0, 0.4806], ["Se", "2a", 0.3443, 0, 0.7537], ["S", "2a", 0.8945, 0, 0.7394], ["S", "4b", 0.3595, 0.2823, 0.2265]], "relaxed_in": "r²SCAN", "starting_structure": "a calculated one from the Open Quantum Materials Database"}, "values": {"host_band_gap_eV": 2.09, "stable_charges": [2, 0, -1], "transition_levels": [{"charges": "+2/0", "above_valence_band_eV": 0.4, "below_conduction_band_eV": 1.69}, {"charges": "0/-1", "above_valence_band_eV": 2.03, "below_conduction_band_eV": 0.06}], "formation_energy_with_fermi_level_at_valence_band_top_eV": {"+2": 0.91, "+1": 2.0, "0": 1.7, "-1": 3.73, "-2": 5.93}, "formation_energy_with_fermi_level_in_mid_gap_eV": 1.7, "growth_for_these_energies": {"favours_the_defect": "most", "chemical_potentials_from_elements_at_0_K_eV": {"S": -1.0}, "in_equilibrium_with": ["the phases into which the crystal would decompose, in its place", "solid Cu₄Si from our own calculations", "solid SiS₂ from the Materials Project", "solid Cu₅Si₂S₇ (structure by analogy)"]}, "unpaired_electrons": {"+2": 0, "0": 0, "-1": 1}}, "ground_state": {"method": "r²SCAN", "program": "our DFT code", "energy_above_hull_meV_per_atom": 14, "magnetic_order": "none"}, "notes_on_the_results": {"notes": ["Charges from +2 to −2 were calculated, in a supercell of 48 atoms whose images lie 10.1 Å apart. There, at one mean-value k-point, away from Γ, VASP relaxed 15 defect structures with PBEsol, and then, with r²SCAN, the best at each charge that the defect held. A relaxation stops, often at its first step in the second functional, once it is predicted to gain under 4 meV more in the first or 8 meV in the second, and that gain is counted. One that runs out of steps may have up to 50 meV left. The size correction (after Kumagai and Oba) uses a static permittivity of 9.2 to 10.3 by axis. Of two sites it is on the one that is lowest at a charge of +2, by 0.24 eV in PBEsol. Its other charges were started only there, and on another site its levels may differ.", "Aligned by the mean electrostatic potential, HSE06's valence-band top lies 0.71 eV below r²SCAN's, and its conduction-band bottom 0.13 eV above r²SCAN's, whose gap is 1.25 eV with the supercell's settings. Unless it is said below, a deep level stays put while those edges move, so its depth changes by that edge's shift.", "The level (+2/0) takes more than one electron at once (negative U), and there the charge +1 lies 0.69 eV higher.", "At a charge of +2, one Si atom nearby moves 1.0 Å away from the site, and then has 2 S at 2.10 Å and 1 Se at 2.24 Å. At a charge of 0, its nearest Si (at first 2.15 Å away) moves about 0.2 Å inwards, its 2 nearest Cu (at first 2.29 Å away) move about 0.6 Å outwards, and its nearest Cd (at first 2.55 Å away) moves about 0.75 Å inwards. At a charge of −1, with one unpaired electron and 43% of the atoms' spin on one Cd and one Si, one Cd atom nearby moves 1.6 Å towards the site, and then has 1 Si at 2.70 Å, 2 Cu at 2.82 to 2.86 Å and 1 Se at 3.26 Å.", "These energies put the crystal 14 meV per atom above its competing phases of other formulas, which is within the functional's error, so it is taken as level with them, which narrows the chemical potentials' range or fixes them.", "At a charge of −2, where it isn't stable, the last carriers may be the band's own, which only so small a cell holds near the defect. The level (+2/0) lies inside r²SCAN's own valence band, and would leave the gap if it moved with that edge to HSE06's. The level (0/−1) lies inside r²SCAN's own conduction band, and would leave the gap if it moved with that edge to HSE06's. The level (0/−1) lies so near the conduction-band bottom that the charge −1 may not be stable. Only the nearest neighbours are listed, so longer bonds may be left out."]}, "run_times": {"this_property": ["Our DFT code, r²SCAN single point (8 atoms, 60 k-points): 7 s on 4 vCPUs (AMD EPYC 9R45).", "Our DFT code, HSE06 single point with band energies (8 atoms, 100 k-points, bands at 3 k-points): 95 s on 16 vCPUs (AMD EPYC).", "Our DFT code, r²SCAN single point with band energies (8 atoms, 128 k-points, bands at 4 k-points): 14 s on 4 vCPUs (AMD EPYC).", "Our DFT code, r²SCAN DFPT Γ-point phonons, permittivity and Born charges with their ground state (8 atoms, 128 k-points, further k-points of its own for the field's response): 3.9 min on 16 vCPUs (Intel Xeon).", "pydefect, finite-size charge corrections, 15 runs: 2 to 4 s each on 4 vCPUs (AMD EPYC), summing to 42 s.", "Its runs, timed or not, include those on the perfect crystal, and any on an element, but not those behind its hull of competing phases."]}}